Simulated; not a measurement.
{"formula": "V6AuGa", "space_group": "C2/m", "property": "a calculation that gave no result", "of": {"calculation": "magnetocrystalline anisotropy", "settings": {"functional": "r2SCAN", "self-consistent": false}}, "method": {"name": "magnetocrystalline anisotropy, for the crystal as relaxed in r²SCAN", "program": "dft"}, "notes": ["The remaining notes are on the crystal's structure and ground state.", "r²SCAN can give a metal moments that are too large, or that the real one lacks, and can choose the wrong order."], "caution": "The crystal's structure or ground state is in some doubt; see the notes after the results.", "structure": {"cell": {"a": 5.307, "b": 8.751, "c": 5.078, "beta": 107.97}, "sites": [["V", "2a", 0, 0, 0], ["V", "2c", 0, 0, 0.5], ["V", "8j", 0.2484, 0.2506, 0.7428], ["Au", "2b", 0, 0.5, 0], ["Ga", "2d", 0, 0.5, 0.5]], "relaxed_in": "r²SCAN", "starting_structure": "a calculated one from the Alexandria database"}, "ground_state": {"method": "r²SCAN", "program": "dft", "energy_above_hull_meV_per_atom": 102, "magnetic_order": "ferrimagnetic", "kind_of_order_is_decided_in_this_method": false}, "notes_on_the_results": {"notes": ["The anisotropy is not settled, since the spins' response to spin–orbit coupling comes out unstable. An unstable response may be the method's fault, or the calculated collinear order may be no minimum.", "The remaining notes are on the crystal's structure and ground state.", "Another structure of this formula, one from OQMD in space group Pm-3, lies 86 meV per atom below the crystal.", "The magnetic order is undecided, since the lowest states are too close to rank with confidence.", "In its magnetic order, a distortion shifts atoms by up to 0.02 Å, which is averaged out in the structure that is given."]}, "run_times": {"this_calculation": ["r²SCAN single point with force-theorem magnetic anisotropy, stopped by an error, 3 runs (8 atoms, 378 k-points, spin-polarised): 57 s to 2.9 min each on 16 vCPUs, summing to 5.9 min."]}}